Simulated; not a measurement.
{"formula": "Ba3Zn2", "space_group": "P4/mmm", "property": "magnetic ground state among collinear orders", "method": {"name": "r²SCAN", "program": "dft", "known_error": "On metals with no moment on V to Ni or in an f shell in our tests, it told rightly whether a magnet has a net moment or is an antiferromagnet in 4 of 7, gave moments to 7 of 18 that have no magnetic order, and made weak magnets' moments several times too large. Its competing phases and elements may have used any of our builds. Put on one zero, their energies agreed within 0.13 meV per atom in nine of ten, but about one magnetic run in fifty ended in another state."}, "notes": ["The moments are spins alone, and a site's is that within a sphere whose radius is about 0.4 of its atom's shortest bond.", "A label such as Ba2 counts that element's sites, in the structure's order."], "caution": "Some of these results are doubtful; see the notes after them.", "values": {"magnetic_order": "ferromagnetic", "kind_of_order_is_decided_in_this_method": false, "net_moment_μB_per_formula_unit": 0.03, "magnetisation_T": 0.002, "site_moments_μB": {"Ba2": -0.08, "Zn2": 0.07}, "spin_polarisation_at_fermi_level_percent": -15, "list_of_orders": [{"order": "parallel spins", "energy_meV_per_magnetic_atom": 0}, {"order": "no moments", "energy_meV_per_magnetic_atom": 16.3}]}, "structure": {"cell": {"a": 4.117, "c": 23.521}, "sites": [["Ba", "1a", 0, 0, 0], ["Ba", "1d", 0.5, 0.5, 0.5], ["Ba", "2g", 0, 0, 0.1736], ["Ba", "2g", 0, 0, 0.3421], ["Zn", "2h", 0.5, 0.5, 0.0853], ["Zn", "2h", 0.5, 0.5, 0.2613]], "relaxed_in": "r²SCAN", "starting_structure": "a calculated one from the Alexandria database"}, "ground_state": {"method": "r²SCAN", "program": "dft", "energy_above_hull_meV_per_atom": 36}, "notes_on_the_results": {"notes": ["By their coarse meshes of k-points, the list's energies can be several meV off.", "The polarisation is averaged over about 0.1 eV, and is negative since it favours the minority spin.", "The magnetic order is undecided, since a rougher run with opposed spins, which are slight within the atomic spheres, ended near or below parallel spins and wasn't followed up. The values are for the lowest of the other states. DFT often gives a metal weak moments that the real one lacks, so this one's may not be real.", "No state is clearly lower than this one, of those found from five collinear starts. The list's distances and energies, per magnetic atom, are from rougher runs with fewer k-points, on the structure relaxed from parallel spins. With the two compared states relaxed and with the full k-points, the best other state lies 12.7 meV per magnetic atom higher. One rougher run, whose opposed spins are slight within the atomic spheres, ended 1.8 meV per magnetic atom below parallel spins, and isn't counted among the other states. So parallel spins may lead by less or not at all. The atoms that count as magnetic here are half of the Zn."]}}